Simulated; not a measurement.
{"formula": "La3PtAu2", "space_group": "Immm", "property": "plasma frequency and Fermi velocity", "method": {"name": "r²SCAN", "program": "The DFT code and BoltzTraP2 26.3.1", "known_error": "In our tests on 28 metals, its plasma frequencies missed the measured ones by 13% in the median and were mostly too high, most of all in the magnets Fe and FeSn, at 1.7 and 2.6 times the measured."}, "notes": ["BoltzTraP2 interpolated the bands from 560 irreducible k-points. The sums over the Fermi surface are at 300 K, without spin–orbit coupling. The plasma frequency is Drude's, unscreened. All electrons are taken to have one mean free path λ, which isn't calculated. Correlations that make electrons heavier are left out."], "structure": {"cell": {"a": 4.253, "b": 6.125, "c": 13.405}, "sites": [["La", "2a", 0, 0, 0], ["La", "4i", 0, 0, 0.3464], ["Pt", "2d", 0.5, 0, 0.5], ["Au", "4j", 0.5, 0, 0.1716]], "relaxed_in": "r²SCAN", "starting_structure": "a calculated one from the Alexandria database"}, "values": {"plasma_frequency_eV": 3.81, "rms_fermi_velocity_1e5_m_per_s": 5.17, "resistivity_times_mean_free_path_1e-16_ohm_m2": 19.0, "lowest_plasma_frequency_eV": 3.61, "highest_plasma_frequency_eV": 4.01, "resistivity_times_mean_free_path_along_best_axis_1e-16_ohm_m2": 17.4, "resistivity_times_mean_free_path_along_worst_axis_1e-16_ohm_m2": 21.5}, "ground_state": {"method": "r²SCAN", "program": "dft", "energy_above_hull_meV_per_atom": 67, "magnetic_order": "none"}, "notes_on_the_results": {"notes": ["The plasma frequency is 4.01 eV along b, 3.81 along c and 3.61 along a, with a root mean square of 3.81. On their own k-mesh, these sums have 0.60 states per eV and atom at the Fermi level.", "The resistivity times λ is 17.4 × 10⁻¹⁶ Ω m² along b, 18.5 along c and 21.5 along a, with a harmonic mean of 19.0."]}, "run_times": {"this_property": ["r²SCAN single point with band energies (6 atoms, 243 k-points, bands at 93 k-points): 32 s on 4 vCPUs (Intel Xeon).", "r²SCAN single point with band energies, 4 runs (6 atoms, 243 k-points): from 11 s (bands at 210 k-points) to 27 s (bands at 320 k-points) on 16 vCPUs (Intel Xeon), summing to 79 s.", "BoltzTraP2, band interpolation and Boltzmann transport, 3 runs (6 atoms, 8 bands): from 6 s (93 irreducible k-points) to 8 s (210 irreducible k-points) on 4 vCPUs (AMD EPYC), summing to 21 s.", "Together these used 25 vCPU-minutes."]}}